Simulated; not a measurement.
{"formula": "ScTaP", "space_group": "Pnma", "property": "relaxed structure and formation energy", "method": {"name": "r²SCAN", "program": "dft", "known_error": "On compounds other than oxides and halides in our tests, it missed measured formation enthalpies by 0.06 eV per atom and volumes by 1.6% on average. Its competing phases and elements may have used any of our builds. Put on one zero, their energies agreed within 0.13 meV per atom in nine of ten, but about one magnetic run in fifty ended in another state."}, "notes": ["A learned potential took the relaxation's first steps, and DFT finished it. No distortion of lower symmetry was looked for, except any that an order of spins or orbitals brings, so the crystal may be unstable against one.", "The values with spin–orbit coupling rest on a further run, with no atom moved. All the others leave it out.", "The hull is built from a list of measured and predicted phases of these elements, in the same method. Most of those were relaxed by a learned potential and then loosely by DFT, which in a few left the potential's cell as it was.", "In our tests the cohesive energies of 22 transition metals missed by 0.4 eV per atom on average, and a compound carries its elements' errors in proportion.", "The states at the Fermi level are averaged over about 0.1 eV.", "Our list of phases has no other structure of this formula, so none was compared."], "structure": {"cell": {"a": 6.903, "b": 3.567, "c": 8.253}, "sites": [["Sc", "4c", 0.0354, 0.25, 0.1639], ["Ta", "4c", 0.135, 0.25, 0.5565], ["P", "4c", 0.2614, 0.25, 0.8557]], "relaxed_in": "r²SCAN", "before_relaxation": {"source": "a calculated one from the Alexandria database", "space_group": "Pnma", "cell": {"a": 6.917, "b": 3.575, "c": 8.277}, "sites": [["Sc", "4c", 0.0346, 0.25, 0.1644], ["Ta", "4c", 0.1356, 0.25, 0.5573], ["P", "4c", 0.261, 0.25, 0.8562]]}}, "values": {"formation_energy_eV_per_atom": -1.085, "energy_above_hull_meV_per_atom": 47, "cohesive_energy_eV_per_atom": 6.21, "band_gap_eV": 0.0, "states_at_fermi_level_per_eV_per_atom": 0.39, "unenhanced_sommerfeld_coefficient_mJ_per_K2_per_mol_of_atoms": 0.91, "density_g_per_cm3": 8.4, "volume_Å3_per_atom": 16.93, "magnetic_order": "none", "formation_energy_with_spin_orbit_eV_per_atom": -1.084, "band_gap_with_spin_orbit_eV": 0.0, "states_at_fermi_level_with_spin_orbit_per_eV_per_atom": 0.39, "dimensions_of_bonding": 3, "is_polar": false, "nearest_neighbours_Å": {"Ta–P": 2.54, "Sc–P": 2.72}, "neighbours": {"Sc": "5 P (2 at 2.72, 2 at 2.77 and 1 at 2.98 Å), 6 Ta (2 at 3.02, 2 at 3.14 and 2 at 3.31 Å) and 4 Sc (2 at 3.28 and 2 at 3.57 Å)", "Ta": "4 P (2 at 2.54, 1 at 2.62 and 1 at 2.68 Å), 4 Ta (2 at 2.74 and 2 at 3.57 Å) and 6 Sc (2 at 3.02, 2 at 3.14 and 2 at 3.31 Å)", "P": "4 Ta (2 at 2.54, 1 at 2.62 and 1 at 2.68 Å) and 5 Sc (2 at 2.72, 2 at 2.77 and 1 at 2.98 Å)"}, "lowest_mixture_of_other_formulas": [{"formula": "ScP", "space_group": "Fm-3m", "share_of_atoms": 0.667, "formation_energy_eV_per_atom": -1.693, "structure_is_from": "the Materials Project"}, {"formula": "Ta", "space_group": "P-42_1m", "share_of_atoms": 0.333, "formation_energy_eV_per_atom": -0.01, "lies_below_the_elements_reference": true, "structure_is_from": "the Materials Project"}], "energy_above_that_mixture_meV_per_atom": 47}, "notes_on_the_results": {"notes": ["Through its 5 P, Sc shares edges with 6 Sc and 6 Ta, and corners with 8 Sc (Sc–P–Sc 139 to 140°) and 8 Ta. Through its 4 P, Ta shares edges with 6 Sc and 2 Ta, and corners with 8 Sc and 8 Ta (Ta–P–Ta 89 to 135°).", "The formation energy is relative to hcp Sc (ferromagnetic in r²SCAN, unlike the real metal; the moments lower that metal by about 40 meV per Sc atom), bcc Ta and black P (measured enthalpies usually start from red P or else from white P, which lies higher).", "The relaxed crystal is itself among the listed phases, one from Alexandria.", "No lower state came from starting with parallel or opposed spins."]}, "run_times": {"relaxation_and_ground_state": ["The learned potential PET-MAD, first guess at the structure, which DFT may not use (12 atoms): 13 s on 4 vCPUs (AMD EPYC).", "r²SCAN single point, 9 runs (12 atoms): from 12 s (168 k-points, light settings) to 26 s (168 k-points, spin-polarised, light settings) on 4 vCPUs (AMD EPYC), summing to 2.9 min.", "r²SCAN single point, 3 runs (spin-polarised, light settings): from 9 s (12 atoms, 168 k-points) to 19 s (24 atoms, 96 k-points) on 16 vCPUs (AMD EPYC), summing to 44 s.", "r²SCAN relaxation (12 atoms, 192 k-points, 6 steps): 12 s on 16 vCPUs (AMD EPYC).", "r²SCAN single point with band energies (12 atoms, 216 k-points, bands at 204 k-points): 10 s on 16 vCPUs (AMD EPYC).", "r²SCAN single point with density of states (12 atoms, 108 k-points, 864-point k-mesh for the density of states): 7 s on 16 vCPUs (AMD EPYC).", "r²SCAN+SOC single point with density of states (12 atoms, 108 k-points, 864-point k-mesh for the density of states): 25 s on 16 vCPUs (AMD EPYC).", "Together these used 39 vCPU-minutes."]}}